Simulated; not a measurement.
{"step": "Rh(EtCp)(cod)* + O* → Rh(cyclo[C(CHCH3)CHCHCHCH])(cod)* + OH*", "abbreviations": {"EtCp": "ethylcyclopentadienyl, C7H9", "cod": "1,5-cyclooctadiene, C8H12"}, "face": "Rh(111)", "about": "Part of a network of reactions for the thermal atomic layer deposition of Rh on itself. The slab was cut from the crystal at rev-vdW-DF2's lattice (a = 3.811 Å), and is 6.6 Å thick, with its lowest 50% of atoms held. In rev-vdW-DF2's tests of this slab with Cl, CO and an adatom, a finer k-mesh than the energies' moved an energy of adsorption by up to 0.01 eV (0.6%), a wider cell (where the site was the same) by 0.04 eV (2.1%), and more held layers by 0.06 eV (3.0%), where the percentages are of those energies' mean size. The clean slab has no moment in rev-vdW-DF2, but r²SCAN+rVV10 has a magnetic state that is 3 meV an atom lower, which isn't used.", "method": "Plane-wave PAW DFT in our DFT code. rev-vdW-DF2 made the structures and vibrations, from starts that learned potentials proposed, and r²SCAN+rVV10, optB88-vdW and RPBE are single points on those structures. optB88-vdW is close kin to rev-vdW-DF2, so their agreement shows little, and RPBE has no dispersion, so it binds large fragments too weakly. A star marks what is adsorbed. Each fragment is alone in its cell on a clean face, where a film that grows is crowded and rough. Energies are electronic, with no zero-point energy unless they say so. The slab is Rh100, with its lowest 50 atoms held, in a cell of 1.57 nm² by 27.5 Å, with a dipole correction. Its k-mesh is 2×2 shifted for structures and 3×3 for energies, which are extrapolated from a Gaussian smearing of 0.2 eV. Each energy had a search for lower electronic states. rev-vdW-DF2's also tested for a magnet, and the other methods have spin only where it found one. Wavenumbers are with the slab held still, so by the reduced mass the stretch of a bond to one of its atoms is too low, by up to about half where that atom is much the lighter. Reactants and products are each at their lowest found, and apart, from runs that aren't among those timed here. For a metal complex that any cycle doses, a whole silane, H2, O2, O3 and N2O, that is only among the forms in which it lands from the gas. Atoms count as bonded within 1.22 times the sum of their covalent radii plus 0.1 Å, and hollows of different stacking aren't told apart.", "search": "The learned potential PET-MAD began 18 scans and 40 guesses with the bonds half made, and refined the lowest, which it also tried at 24 other places. Another learned potential climbed from 32 copies of the lowest tops. DFT tried 4 of the lowest paths, and a lower one may exist. Moves between sites and conformers are taken to be faster than the step. One calculator jumped between all these structures, which is the likely cause of any warning on its trajectory's energy.", "known_errors": ["Against 15 barriers of small molecules on Ru, Rh, Ir and NiAl, derived from measurements (three are those of functionals that match molecular beams, one of them RPBE), the mean absolute error was 0.41 eV (46% of the mean size) in rev-vdW-DF2, 0.50 (55%) in r²SCAN+rVV10, 0.35 (39%) in optB88-vdW and 0.16 (18%) in RPBE. On average rev-vdW-DF2 put the 7 from the gas 0.56 eV (77%) too low, the 5 splittings on the surface 0.29 eV (31%) too low and the 3 recombinations 0.28 eV (22%) too high. In rev-vdW-DF2, 29 differences between them of over 0.2 eV (0.87 on average) were 58% off, and 86% had the right sign. So rev-vdW-DF2 missed our pass mark (0.2 eV and 25%, with differences under 50% off and 85% right in sign). RPBE met it. Trends between faces are barely tested. No measured case had a halogen, a precursor or a large ligand, or was on Mo or a silicide.", "In all 26 whole reactions that were checked against tabulated enthalpies (of metal halides, carbonyls and RuO₄), all four methods put the way from the gaseous precursor to the film too far uphill, by a mean 1.6 to 1.9 eV a molecule (47% to 57% of the mean size). Their spread doesn't show this error, and how it's shared among the steps is unknown.", "A random 162 steps were searched again on PET-MAD alone, about three times as hard and from another seed. In rev-vdW-DF2 its top was over 0.1 eV lower (about 14% of a typical barrier) in 24, and that much higher in 11. Only 10 of the lower ones were converged saddles that lead to the products, and those were at most 0.5 eV lower.", "As a test of the program alone, VASP made r²SCAN+rVV10 single points on the same structures for 1099 steps of smaller fragments without spin. Its barriers differed from our DFT code's by a mean 0.004 eV (0.6% of their mean size), and by at most 0.03."], "outcome": "The top is a saddle that was converged on DFT's forces, with a negative curvature along its mode. DFT relaxations from its two sides gave the structures before and after it. Those could stop at 0.05 eV/Å, so either may be a shelf and no true minimum.", "top_above_the_reactants_eV": {"rev-vdW-DF2": 0.97, "r²SCAN+rVV10": 0.99, "optB88-vdW": 1.04, "RPBE": 1.14, "range": "0.17 eV, 16% of their mean size (0.07 eV without RPBE)"}, "reaction_energy_eV": {"rev-vdW-DF2": -1.59, "r²SCAN+rVV10": -1.81, "optB88-vdW": -1.52, "RPBE": -0.26, "range": "1.55 eV, 120% of their mean size (0.29 eV without RPBE)", "signs": "agree"}, "rates": {"about": "By transition-state theory, at kT/h over the highest in free energy of the top and the two sides, with no tunnelling, diffusion or count of equivalent paths. Where two fragments meet, a constant is per site, and is to be multiplied by both coverages. The adsorbate's atoms vibrate harmonically on a rigid slab, with imaginary modes and those under 50 cm⁻¹ raised to that, which understates the entropy of what is loosely bound.", "°C": [200, 300, 400], "forward": {"rev-vdW-DF2_zero_point_change_to_the_top_eV": -0.16, "rev-vdW-DF2_prefactor_over_the_top_at_300_°C_per_s": "2.9e+12", "log10_rate_constant_per_s": {"rev-vdW-DF2": [3.7, 5.3, 6.4], "r²SCAN+rVV10": [3.5, 5.1, 6.3], "optB88-vdW": [3.0, 4.7, 5.9], "RPBE": [2.0, 3.8, 5.2], "range": [1.7, 1.5, 1.2], "range_without_RPBE": [0.7, 0.6, 0.5]}}, "backward": {"rev-vdW-DF2_zero_point_change_to_the_top_eV": -0.09, "rev-vdW-DF2_prefactor_over_the_top_at_300_°C_per_s": "4.2e+13", "log10_rate_constant_per_s": {"rev-vdW-DF2": [-12.8, -8.1, -4.9], "r²SCAN+rVV10": [-15.4, -10.3, -6.7], "optB88-vdW": [-12.8, -8.2, -4.9], "RPBE": [-0.4, 2.1, 3.8], "range": [15.0, 12.4, 10.5], "range_without_RPBE": [2.6, 2.2, 1.8]}}}, "in_rev-vdW-DF2": {"apart": {"Rh(EtCp)(cod)*": "C to 1 Rh (×2)", "O*": "O to 3 Rh", "Rh(cyclo[C(CHCH3)CHCHCHCH])(cod)*": "Rh to 3 Rh; C to 1 Rh (×5)", "OH*": "O to 3 Rh"}, "along_the_path": {"before": {"eV_against_the_top_on_the_structures_mesh": -0.87, "parting_C6–H8_Å": 1.1, "forming_H8–O38_Å": 2.25, "bonded": "C to 1 Rh (×3); H to 1 Rh; O to 3 Rh"}, "top": {"eV_against_the_top_on_the_structures_mesh": 0.0, "parting_C6–H8_Å": 1.49, "forming_H8–O38_Å": 1.1, "bonded": "C to 1 Rh (×4); O to 3 Rh"}, "after": {"eV_against_the_top_on_the_structures_mesh": -0.05, "parting_C6–H8_Å": 1.91, "forming_H8–O38_Å": 0.99, "bonded": "C to 1 Rh (×4); O to 3 Rh"}}, "at_the_top": {"bonds_to_the_slab_Å": {"C10–Rh(s)": [2.24], "C12–Rh(s)": [2.27], "C14–Rh(s)": [2.26], "C16–Rh(s)": [2.2], "O38–Rh(s)": [2.07, 2.11, 2.13]}, "own_bonds_Å": {"C2–C6": 1.51, "Rh1–C9": 2.37, "C6–C9": 1.41, "Rh1–C10": 2.45, "C9–C10": 1.47, "Rh1–C12": 2.33, "C10–C12": 1.47, "Rh1–C14": 2.2, "C12–C14": 1.48, "C9–C16": 1.49, "C14–C16": 1.49, "Rh1–C18": 2.11, "Rh1–C20": 2.12, "C18–C20": 1.42, "C20–C22": 1.52, "C22–C25": 1.54, "Rh1–C28": 2.13, "C25–C28": 1.51, "Rh1–C30": 2.15, "C28–C30": 1.41, "C30–C32": 1.52, "C18–C35": 1.51, "C32–C35": 1.54}, "bader_charge_e": -0.45, "bader_charges_e": {"Rh1": 0.48, "C2": 0.03, "C6": -0.11, "C9": -0.09, "C10": -0.13, "C12": -0.15, "C14": -0.22, "C16": -0.11, "C18": -0.07, "C20": -0.07, "C22": 0.05, "C25": 0.06, "C28": -0.07, "C30": -0.09, "C32": 0.06, "C35": 0.06, "O38": -0.94}, "work_function_eV": {"clean": 5.42, "with_it": 3.88}, "d_band_centre_of_the_bonded_atoms_when_clean_eV": -1.77, "largest_move_of_a_slab_atom_Å": 0.17, "wavenumbers_cm-1": "645i 32 38 48 62 69 73 90 141 146 150 157 166 178 221 248 250 265 278 293 316 333 337 373 383 429 441 456 470 488 496 551 563 601 644 673 675 684 741 762 781 802 803 807 822 846 856 860 870 876 879 916 931 940 962 967 972 980 985 991 994 1042 1059 1061 1071 1142 1142 1159 1170 1185 1201 1211 1213 1223 1248 1266 1282 1287 1316 1319 1321 1336 1354 1355 1370 1418 1425 1434 1436 1440 1447 1459 1468 1555 2896 2898 2901 2949 2951 2956 2960 2961 2973 2980 2985 2991 3001 3006 3010 3014 3017 3033 3042 3112", "structure_Å": "Rh1 0.00 0.00 4.24; C2 -3.36 1.95 3.99; H3 -3.25 2.73 3.22; H4 -4.40 1.98 4.34; H5 -2.72 2.25 4.85; C6 -3.01 0.59 3.45; H7 -3.44 -0.29 3.96; H8 -4.00 0.51 2.34; C9 -1.81 0.37 2.76; C10 -0.81 1.39 2.39; H11 -0.86 2.42 2.72; C12 0.45 0.70 2.07; H13 1.44 1.15 2.21; C14 0.18 -0.75 2.18; H15 0.94 -1.54 2.25; C16 -1.29 -0.94 2.27; H17 -1.69 -1.86 2.70; C18 0.99 -1.56 5.26; H19 1.01 -2.43 4.59; C20 1.92 -0.53 4.97; H21 2.57 -0.67 4.10; C22 2.45 0.45 6.02; H23 3.49 0.71 5.78; H24 2.47 -0.05 7.00; C25 1.60 1.74 6.08; H26 1.69 2.22 7.07; H27 2.00 2.46 5.35; C28 0.14 1.51 5.73; H29 -0.37 2.40 5.35; C30 -0.66 0.46 6.24; H31 -1.74 0.60 6.19; C32 -0.17 -0.54 7.27; H33 -1.00 -0.80 7.95; H34 0.60 -0.08 7.91; C35 0.37 -1.82 6.61; H36 1.09 -2.34 7.28; H37 -0.46 -2.53 6.46; O38 -4.59 0.54 1.40; Rh(s) -0.55 1.40 0.16; Rh(s) 0.80 -1.02 0.02; Rh(s) -1.88 -1.01 0.15; Rh(s) -4.59 -1.02 0.04; Rh(s) -5.99 1.39 0.04; Rh(s) -3.26 1.37 -0.01"}}, "notes": ["Rh(EtCp)(cod)* is taken as it lands from the gas, with no full bond from its Rh to the slab. A form with one may be much lower, and may be the one in which it lands on another face.", "Whatever has over nine atoms other than H is in a wider cell than the rest. Each energy is taken against its own cell's clean slab."], "doubts": ["Some of these results are doubtful; see the notes after them."], "notes_on_the_results": {"doubts": ["Rh(cyclo[C(CHCH3)CHCHCHCH])(cod)* has a ring that lies on the slab, and holds its Rh by only one carbon, so it's well on the way to splitting."]}, "run_times": ["a search for a fragment's poses with the learned potential PET-MAD (137 atoms): 1,999 s on 16 vCPUs (Intel Xeon).", "a search for a step's saddles with the learned potential PET-MAD (138 atoms): 4,820 s on 16 vCPUs (Intel Xeon).", "rev-vdW-DF2 search for a saddle and its ends in our DFT code, with the learned potential PET-MAD choosing the steps, 2 runs (138 atoms): 1,046 to 3,202 s each on 16 vCPUs (AMD EPYC).", "rev-vdW-DF2 relaxation of a slab in our DFT code (100 atoms): 59 s on 16 vCPUs (AMD EPYC).", "rev-vdW-DF2 single point on a slab in our DFT code, with a search for lower electronic states, 3 runs (100 to 138 atoms): 39 to 1,425 s each on 16 vCPUs (AMD EPYC).", "r²SCAN+rVV10 single point on a slab in our DFT code, with a search for lower electronic states, 2 runs (100 to 138 atoms): 298 to 482 s each on 16 vCPUs (AMD EPYC).", "optB88-vdW single point on a slab in our DFT code, with a search for lower electronic states, 2 runs (100 to 138 atoms): 86 to 441 s each on 16 vCPUs (AMD EPYC, Intel Xeon).", "RPBE single point on a slab in our DFT code, with a search for lower electronic states, 2 runs (100 to 138 atoms): 68 to 139 s each on 16 vCPUs (AMD EPYC, Intel Xeon).", "searches for saddles and their ends with a learned potential, and not DFT (138 atoms): 20 s on one shared H100.", "rev-vdW-DF2 force constants of an adsorbate by finite differences in our DFT code, 7 runs (138 atoms): 941 to 3,003 s each on 16 vCPUs (AMD EPYC, Intel Xeon)."]}